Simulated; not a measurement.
{"formula": "Cs3BP2", "space_group": "C2/c", "property": "phonon spectrum", "method": {"name": "harmonic phonons by finite displacements in r²SCAN+rVV10", "program": "The DFT code for the forces and phonopy 4.13 for the interpolation, with our own scripts for the force constants and sums", "known_error": "In our tests of r²SCAN on insulators without moments, the highest optical frequency at Γ, without any longitudinal shift, was typically 1.3% from the measured one (91 crystals) and the entropy at 298 K 1.2% (62), with nine in ten within about 6 and 4%, but one soft polar mode was 30% too low."}, "notes": ["The force constants are from frozen waves at 6 distinct wavevectors, on a superlattice that is at least 13 Å across.", "The LO–TO splitting is from Born charges and ε∞ found by perturbation theory with r²SCAN.", "The optical frequencies at Γ are without the shift of the longitudinal modes.", "The sums over the modes are given whether or not the crystal survives to each temperature, and leave out anharmonicity and thermal expansion.", "An instability between the calculated wavevectors could be missed, as could a weak one to a uniform strain.", "The Debye temperature is that of a Debye spectrum with the same mean frequency, and can lie far from the usual one, which rests on the sound waves.", "The dispersion's lines are in the reciprocal axes of the conventional cell, and run from Γ up to the wave that doubles the primitive cell. A point with * is interpolated, which is least sure for the lowest branches, and can make a real mode imaginary. At ζ = 0 the longitudinal modes have their shift for that direction.", "Wavevectors q are in the reciprocal axes of the conventional cell.", "The remaining notes are on the crystal's structure and ground state.", "The gap in r²SCAN+rVV10 is typically 20 to 30% too narrow, by our tests."], "values": {"has_imaginary_modes": false, "highest_frequency_cm-1": 1169, "optical_frequencies_at_gamma_cm-1": [38, 38, 40, 41, 45, 46, 50, 52, 57, 58, 59, 71, 75, 76, 76, 85, 94, 105, 107, 117, 119, 122, 124, 124, 133, 370, 371, 381, 383, 499, 499, 1134, 1138], "highest_longitudinal_frequency_at_gamma_cm-1": 1169, "frequencies_at_zone_boundary_cm-1": {"q = (0, 0, 1/2)": [24, 24, 29, 29, 41, 41, 43, 43, 47, 47, 48, 48, 63, 63, 69, 69, 72, 72, 91, 91, 105, 105, 121, 121, 122, 122, 146, 146, 370, 370, 383, 383, 499, 499, 1143, 1143], "q = (1/2, 1/2, 0)": [27, 28, 30, 33, 38, 39, 44, 45, 48, 51, 55, 58, 60, 61, 68, 73, 78, 80, 85, 92, 103, 108, 118, 120, 121, 122, 138, 142, 370, 370, 383, 383, 499, 499, 1141, 1142], "q = (1/2, 1/2, 1/2)": [28, 29, 32, 36, 39, 42, 44, 44, 45, 47, 50, 55, 57, 60, 71, 76, 78, 86, 86, 91, 104, 104, 119, 120, 120, 123, 132, 142, 369, 371, 382, 385, 499, 500, 1136, 1153], "q = (1, 0, 0)": [32, 34, 36, 38, 41, 42, 43, 47, 49, 50, 52, 56, 58, 62, 68, 76, 78, 84, 86, 88, 98, 115, 117, 118, 119, 120, 130, 141, 370, 371, 381, 383, 499, 501, 1140, 1140], "q = (1, 0, 1/2)": [34, 34, 36, 36, 42, 42, 43, 43, 47, 47, 56, 56, 63, 63, 72, 72, 82, 82, 89, 89, 105, 105, 117, 117, 124, 124, 132, 132, 370, 370, 383, 383, 500, 500, 1143, 1143]}, "dispersion_cm-1": {"(ζ, 0, 0)": {"ζ = 0": [0, 0, 0, 38, 38, 40, 41, 45, 46, 50, 52, 57, 58, 59, 71, 75, 76, 76, 94, 95, 105, 107, 118, 119, 122, 124, 133, 152, 370, 371, 381, 384, 499, 499, 1138, 1150], "ζ = 1/2*": [26, 28, 32, 35, 42, 43, 43, 43, 45, 46, 50, 58, 60, 62, 71, 71, 79, 82, 86, 90, 102, 110, 118, 118, 122, 126, 128, 143, 370, 371, 382, 382, 499, 500, 1141, 1146], "ζ = 1": [32, 34, 36, 38, 41, 42, 43, 47, 49, 50, 52, 56, 58, 62, 68, 76, 78, 84, 86, 88, 98, 115, 117, 118, 119, 120, 130, 141, 370, 371, 381, 383, 499, 501, 1140, 1140]}, "(0, ζ, 0)": {"ζ = 0": [0, 0, 0, 38, 39, 40, 41, 45, 46, 50, 52, 57, 59, 59, 71, 75, 76, 77, 85, 94, 105, 111, 117, 119, 122, 124, 133, 162, 370, 373, 381, 383, 499, 499, 1134, 1138], "ζ = 1/2*": [22, 25, 36, 38, 40, 43, 43, 46, 47, 48, 53, 54, 55, 57, 72, 73, 78, 80, 89, 90, 100, 111, 116, 120, 121, 122, 131, 153, 369, 372, 382, 384, 499, 500, 1136, 1139], "ζ = 1": [32, 34, 36, 38, 41, 42, 43, 47, 49, 50, 52, 56, 58, 62, 68, 76, 78, 84, 86, 88, 98, 115, 117, 118, 119, 120, 130, 141, 370, 371, 381, 383, 499, 501, 1140, 1140]}, "(0, 0, ζ)": {"ζ = 0": [0, 0, 0, 38, 38, 40, 41, 45, 46, 50, 52, 57, 58, 59, 71, 75, 76, 76, 86, 94, 105, 107, 119, 122, 123, 124, 133, 156, 370, 371, 381, 384, 499, 499, 1138, 1147], "ζ = 1/4*": [14, 14, 25, 33, 38, 40, 41, 44, 46, 47, 48, 58, 59, 63, 70, 72, 74, 74, 88, 93, 105, 106, 119, 122, 123, 123, 137, 153, 370, 371, 382, 384, 499, 499, 1140, 1146], "ζ = 1/2": [24, 24, 29, 29, 41, 41, 43, 43, 47, 47, 48, 48, 63, 63, 69, 69, 72, 72, 91, 91, 105, 105, 121, 121, 122, 122, 146, 146, 370, 370, 383, 383, 499, 499, 1143, 1143]}}, "density_of_states": {"bin_width_cm-1": 100, "percent_of_modes": [56, 22, 0, 11, 4, 1, 0, 0, 0, 0, 0, 6]}, "mean_frequency_cm-1": 190, "mean_frequency_by_element_cm-1": {"Cs": 55, "B": 565, "P": 206}, "debye_temperature_of_the_mean_frequency_K": 365, "widest_gap_cm-1": 632, "branch_groups": [{"branches": 28, "range_cm-1": [0, 163], "kinetic_energy_percent": {"Cs": 64, "P": 34}}, {"branches": 2, "range_cm-1": [369, 373], "kinetic_energy_percent": {"B": 92}}, {"branches": 2, "range_cm-1": [381, 385], "kinetic_energy_percent": {"B": 92}}, {"branches": 2, "range_cm-1": [498, 502], "kinetic_energy_percent": {"P": 100}}, {"branches": 2, "range_cm-1": [1134, 1169], "kinetic_energy_percent": {"B": 85, "P": 15}}], "zero_point_energy_meV_per_atom": 35.4, "vibrational_free_energy_meV_per_atom": {"50 K": 33, "100 K": 25, "200 K": -6, "298 K": -46, "600 K": -212, "1000 K": -489}, "vibrational_entropy_J_per_K_mol_atoms": {"50 K": 10.9, "100 K": 21.8, "200 K": 35.3, "298 K": 44.0, "600 K": 60.2, "1000 K": 72.6}, "isochoric_heat_capacity_J_per_K_mol_atoms": {"50 K": 13.4, "100 K": 17.8, "200 K": 21.0, "298 K": 22.3, "600 K": 23.9, "1000 K": 24.5}, "isochoric_specific_heat_at_298_K_J_per_g_K": 0.284, "mean_on_site_force_constant_N_per_m": {"Cs": 28, "B": 291, "P": 161}, "rms_displacement_along_one_axis_at_298_K_Å": {"Cs": 0.175, "B": 0.141, "P": 0.167}, "rms_displacement_along_one_axis_at_0_K_Å": {"Cs": 0.052, "B": 0.069, "P": 0.069}, "rms_displacement_by_axis_at_298_K_Å": {"Cs": {"a": 0.189, "b": 0.167, "c": 0.181}, "B": {"a": 0.141, "b": 0.143, "c": 0.139}, "P": {"a": 0.152, "b": 0.185, "c": 0.15}}}, "structure": {"cell": {"a": 9.76, "b": 9.581, "c": 9.824, "beta": 109.77}, "sites": [["Cs", "4e", 0, 0.1593, 0.25], ["Cs", "8f", 0.2032, 0.4495, 0.9823], ["B", "4e", 0, 0.788, 0.25], ["P", "8f", 0.1188, 0.2142, 0.6481]], "relaxed_in": "r²SCAN+rVV10", "starting_structure": "a measured one from the Crystallography Open Database"}, "ground_state": {"method": "r²SCAN+rVV10", "program": "dft", "energy_above_hull_meV_per_atom": 0, "magnetic_order": "none"}, "notes_on_the_results": {"notes": ["The zone's boundary is listed only where a wave doubles the cell. The softest mode there has 86% of its kinetic energy on Cs and 12% on P. Cs moves furthest."]}, "run_times": {"this_property": ["r²SCAN+rVV10 single point, 85 runs: from 7 s (12 atoms, 72 k-points) to 37 s (24 atoms, 36 k-points) on 16 vCPUs (AMD EPYC), summing to 30 min.", "r²SCAN DFPT permittivity and Born charges with their ground state (12 atoms, 36 k-points, further k-points of its own for the field's response): 24 s on 16 vCPUs (AMD EPYC).", "phonopy, phonon spectrum and thermal properties from given force constants (12 atoms): 3 s on 4 vCPUs (AMD EPYC).", "phonopy, phonon density of states from given force constants (12 atoms): 2 s on 4 vCPUs (AMD EPYC).", "phonopy, phonon dispersion from given force constants (12 atoms): 2 s on 4 vCPUs (AMD EPYC).", "Together these used 8.1 vCPU-hours."]}}